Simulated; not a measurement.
{"material": "amorphous Sr₀.₆Si₀.₄O₁.₄ on GaN", "family": "amorphous insulators on GaN and silicon carbide", "design": {"channel": "GaN", "host": "Sr", "guest": "Si", "share": 0.4, "nitrogen": 0}, "what": "band alignment of amorphous Sr₀.₆Si₀.₄O₁.₄ on GaN(0001)", "method": "The line-up is the mean of 10 stacks in r²SCAN, and the insulator's edges are the median of 6 vibrating cells in dielectric-dependent PBE0. All were quenched with the learned potential PET-MAD. The channel's edges are HSE06's, with spin–orbit coupling. The code is our DFT code, but for the channel's lattice and spin–orbit shift and the permittivity, which are VASP's. The interfaces are abrupt, with no interlayer. A stack has a gap if r²SCAN gives it over 0.3 eV at its one k-point. The others are averaged in, and the barriers are unsound if they are the majority. The optical permittivity is from r²SCAN in VASP.", "check_against_measurements": {"summary": "Barriers for holes were compared with 18 photoemission values from three groups, mostly of simple oxides on GaN. A change of insulator within one group's values was 0.63 eV off, against 1.03 eV for predicting no change, but among the metal oxides alone it was hardly better than predicting no change. Barriers for electrons failed the same check (1.6 eV off, no better than no change), and oxynitrides, the interface's own dipole and the other properties are unchecked.", "properties": {"barrier for holes": {"bar": "missed, with an error in a change of 0.63 eV, where 0.5 was allowed and predicting no change gives 1.03", "least_change_taken_as_resolved": "0.65 eV"}}, "failed": {"barrier for electrons": "an error in a change of 1.63 eV, against a bar of 0.50 and 1.60 for predicting no change"}}, "known_limit": "Against 12 measured cases on GaN and SiC, ten of this method's conduction edges were within about 0.8 eV, as often high as low. MgO's was about 3 eV too low, and that of an oxide of Al and Ti 1.5 eV too high. So a change in the barrier for electrons between insulators was no better than predicting none.", "caveats": ["By our own rule, a cell is partly crystallised if its cations' strongest Bragg peak is over half a perfect crystal's. Glassy ones have 0.15 to 0.4 of it, and some lie between.", "The hybrid's gaps of these glasses can miss those of real films by about 2 eV either way. Silica's is 9.9 eV against a measured 8.9 (Afanas'ev and Stesmans, 2000), and MgO's barriers on GaN are 2.3 eV for holes and 0.1 for electrons, against a measured 1.2 and 2.8 (Supardan and colleagues, 2019)."], "percent_of_stacks_with_a_gap": 100.0, "channel_gap_ev": 3.154, "values": {"electron_barrier_ev": 2.439, "hole_barrier_ev": 0.771, "insulator_gap_ev": 6.364, "density_g_cm3": 3.688, "optical_permittivity": 2.688}, "standard_errors_of_sampling": {"electron_barrier_ev": 0.102, "hole_barrier_ev": 0.146, "insulator_gap_ev": 0.111, "density_g_cm3": 0.044, "optical_permittivity": 0.018}, "partly_crystallised_but_counted_with_the_rest": {"stacks": "0 of 10", "cells_of_the_glass": "0 of 6"}, "definitions": "The barrier for holes is the channel's valence edge less the insulator's, and that for electrons is the insulator's conduction edge less the channel's. By our own rule, the glass's valence edge passes over one filled level for every 20 anions, which in oxides usually puts it 0.2 to 0.7 eV under the highest, and with nitrogen can put it further. Its conduction edge passes over up to as many empty levels that are spread over fewer than ten atoms.", "run_times": ["r²SCAN and HSE06 on the channel's crystal in our DFT code (4 atoms): 11 s on 16 vCPUs (Intel Xeon).", "melt, quench and vibrations of the glass with PET-MAD, 6 runs (108 atoms): 1,565 to 3,192 s each on 4 vCPUs (AMD EPYC).", "r²SCAN relaxation of the glass in our DFT code, 6 runs (108 atoms): 127 to 496 s each on 16 vCPUs (AMD EPYC, Intel Xeon).", "levels of the glass in our DFT code, once with HSE06 and twice with dielectric-dependent PBE0, 6 runs (108 atoms): 203 to 370 s each on 16 vCPUs (AMD EPYC, Intel Xeon).", "melt and quench of the insulator on the channel with PET-MAD, 10 runs (290 atoms): 1,551 to 13,207 s each on 16 vCPUs (AMD EPYC).", "r²SCAN relaxation of the stack in our DFT code, 10 runs (380 atoms): 434 to 940 s each on 16 vCPUs (AMD EPYC, Intel Xeon)."]}